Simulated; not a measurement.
{"formula": "U2Ir3Si5", "space_group": "Ibam", "property": "altermagnetism and spin splitting", "method": {"name": "r²SCAN", "program": "dft", "known_error": "Its classing of a given order agreed with a second analysis for all 137 antiferromagnets in our tests, so it is as sure as the calculated order and structure."}, "notes": ["These values belong to the calculated collinear order, which may well not be the real one, and another order would have others.", "In the calculated order, spins are opposed in all of the U–U pairs at 4.03 Å and in none at 4.23 Å. The real crystal's pattern can be another.", "The values leave out spin–orbit coupling.", "The remaining notes are on the crystal's structure and ground state.", "A partly filled 5f shell has several states in r²SCAN, and a calculation can end in one that is up to 0.1 eV per atom above the lowest, with another gap and another ranking of the magnetic orders. In our tests, r²SCAN's volumes for metals with moments on uranium ran from 4% too small to 7% too large.", "The moments on uranium are the spins alone, without the orbital moment, which opposes the spin and is usually as large or larger. The real moments on uranium, and their order, may be quite different, and in many such metals they vanish.", "DFT can miss strong correlation in the 5f bands of uranium, so the real states at the Fermi level may be quite different.", "r²SCAN can give a metal moments that are too large, or that the real one lacks, and can choose the wrong order."], "caution": "The crystal's structure or ground state is in some doubt; see the notes after the results.", "values": {"is_altermagnet": false, "largest_spin_moment_within_a_sphere_μB": 2.25, "best_other_order_less_best_altermagnet_meV_per_magnetic_atom": -13}, "structure": {"cell": {"a": 9.923, "b": 11.421, "c": 5.923}, "sites": [["U", "8j", 0.2264, 0.3678, 0], ["Ir", "4a", 0, 0, 0.25], ["Ir", "8j", 0.1139, 0.6403, 0], ["Si", "4b", 0.5, 0, 0.25], ["Si", "8g", 0, 0.2265, 0.25], ["Si", "8j", 0.1532, 0.1065, 0]], "relaxed_in": "r²SCAN", "starting_structure": "a calculated one from the Open Quantum Materials Database"}, "ground_state": {"method": "r²SCAN", "program": "dft", "energy_above_hull_meV_per_atom": 0, "magnetic_order": "antiferromagnetic"}, "notes_on_the_results": {"notes": ["It isn't an altermagnet, since an inversion takes one spin's atoms to the other's, which makes the two spins' bands the same at every k-point. Of the orders that were searched, the best altermagnet lies 13 meV per U higher. That compares the best order of each sort on the structure and k-points of the search's rougher runs, and so leaves out what each gains by relaxing.", "The remaining notes are on the crystal's structure and ground state.", "Against the structure on which the magnetic orders were first compared, the lowest one's relaxation strains the crystal by up to 1.3% and shifts atoms by up to 0.06 Å.", "Spin–orbit coupling takes the ground state's density of states at the Fermi level from 0.53 to 0.64 per eV per atom."]}}